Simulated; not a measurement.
{"formula": "C3H3InO6", "space_group": "P6_3", "property": "electric field gradients and quadrupole couplings", "method": {"name": "r²SCAN+rVV10", "program": "dft", "known_error": "In our tests on 74 crystals, 83 quadrupole couplings of various elements lay typically 10% from the measured ones, and within 25% four times in five, though small ones can be far off."}, "notes": ["The gradients are for atoms at rest. Vzz is the tensor's principal value of largest size. A coupling is the size of eQVzz/h, for the isotope's tabulated quadrupole moment Q (Stone, IAEA, INDC(NDS)-0833, 2021). A site's number counts its element's sites in the structure's order.", "Spin–orbit coupling is left out, which can move the gradients at and beside In. In our tests it moved some heavy elements' by next to nothing, and Bi's in Bi₂Se₃ by over half.", "Our tests had no ²H. Where water or a CH₃, NH₃ or NH₄ group turns, a measured coupling is an average, and can be far smaller.", "The remaining notes are on the crystal's structure and ground state.", "The gap in r²SCAN+rVV10 is typically 20 to 30% too narrow, by our tests."], "caution": "Some of these results are doubtful; see the notes after them.", "structure": {"cell": {"a": 12.521, "c": 6.734}, "sites": [["In", "6c", 0.0199, 0.3458, 0], ["H", "6c", -0.0148, 0.1419, 0.6744], ["H", "6c", 0.2039, 0.6971, 0.788], ["H", "6c", 0.2197, 0.5382, 0.268], ["C", "6c", 0.0802, 0.2182, 0.6601], ["C", "6c", 0.1251, 0.6066, 0.8239], ["C", "6c", 0.2243, 0.7639, 0.2827], ["O", "6c", 0.0196, 0.5775, 0.7601], ["O", "6c", 0.0477, 0.8485, 0.5531], ["O", "6c", 0.1124, 0.3187, 0.7478], ["O", "6c", 0.1469, 0.5374, 0.9313], ["O", "6c", 0.1555, 0.6815, 0.4043], ["O", "6c", 0.1736, 0.3647, 0.1812]], "relaxed_in": "r²SCAN+rVV10", "starting_structure": "a measured one from the Crystallography Open Database"}, "values": {"sites": {"In": {"Vzz_1e21_V_per_m2": 3.52, "asymmetry": 0.34, "Vzz_axis": "at 71° to its shortest bond (to O)", "isotope": "115In", "quadrupole_coupling_size_MHz": 65.8, "highest_NQR_line_MHz": 10.9}, "H1": {"Vzz_1e21_V_per_m2": 2.53, "asymmetry": 0.04, "isotope": "2H", "quadrupole_coupling_size_MHz": 0.175, "highest_NQR_line_MHz": 0.133}, "H2": {"Vzz_1e21_V_per_m2": 2.55, "asymmetry": 0.03, "isotope": "2H", "quadrupole_coupling_size_MHz": 0.176, "highest_NQR_line_MHz": 0.133}, "H3": {"Vzz_1e21_V_per_m2": 2.55, "asymmetry": 0.07, "isotope": "2H", "quadrupole_coupling_size_MHz": 0.176, "highest_NQR_line_MHz": 0.135}, "C1": {"Vzz_1e21_V_per_m2": 4.56, "asymmetry": 0.63}, "C2": {"Vzz_1e21_V_per_m2": 4.58, "asymmetry": 0.64}, "C3": {"Vzz_1e21_V_per_m2": 4.47, "asymmetry": 0.6}, "O1": {"Vzz_1e21_V_per_m2": -10.9, "asymmetry": 0.77, "isotope": "17O", "quadrupole_coupling_size_MHz": 6.75, "highest_NQR_line_MHz": 1.85}, "O2": {"Vzz_1e21_V_per_m2": -10.4, "asymmetry": 0.87, "isotope": "17O", "quadrupole_coupling_size_MHz": 6.42, "highest_NQR_line_MHz": 1.73}, "O3": {"Vzz_1e21_V_per_m2": -10.6, "asymmetry": 0.82, "isotope": "17O", "quadrupole_coupling_size_MHz": 6.58, "highest_NQR_line_MHz": 1.79}, "O4": {"Vzz_1e21_V_per_m2": -10.4, "asymmetry": 0.88, "isotope": "17O", "quadrupole_coupling_size_MHz": 6.42, "highest_NQR_line_MHz": 1.73}, "O5": {"Vzz_1e21_V_per_m2": -9.73, "asymmetry": 0.97, "isotope": "17O", "quadrupole_coupling_size_MHz": 6.02, "highest_NQR_line_MHz": 1.6}, "O6": {"Vzz_1e21_V_per_m2": -10.3, "asymmetry": 0.8, "isotope": "17O", "quadrupole_coupling_size_MHz": 6.38, "highest_NQR_line_MHz": 1.74}}}, "ground_state": {"method": "r²SCAN+rVV10", "program": "dft", "energy_above_hull_meV_per_atom": 130, "magnetic_order": "none"}, "notes_on_the_results": {"notes": ["By Löwdin's projections, In's p orbital along the axis of Vzz holds 0.34 electrons, and the two across it 0.37 each on average. These counts move charge from anions to cations, so they compare only between sites with like neighbours, and to about 0.03 electron. In our tests an imbalance of under 0.2 electron followed the gradient poorly.", "Where the asymmetry is near 1, Vzz's sign and axis say little."]}, "run_times": {"this_property": ["r²SCAN+rVV10 single point with electric field gradients (78 atoms, 54 k-points): 28 s on 16 vCPUs (AMD EPYC).", "r²SCAN+rVV10 single point (78 atoms, 54 k-points): 56 s on 16 vCPUs (AMD EPYC).", "Together these used 22 vCPU-minutes."]}}